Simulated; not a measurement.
{"material": "amorphous SiO₂/largely crystalline HfO₂ with an oxide layer of 75% Ba and 25% Cs", "family": "dipole layers between amorphous silica and largely crystalline hafnia", "design": {"dopant": "Ba", "codopant": "Cs", "share": 25}, "added_cations_1e14_per_cm2": {"Ba": 5.44, "Cs": 1.81}, "method": "Learned potentials made this structure. NEP89 quenched the two films, and PET-MAD relaxed them, and then, with every mass set to 25 u, melted the middle of the stack at 5000 K, held it at 3200 K for 4.5 ps, cooled it to 1400 K in 9 ps and then to 100 K, and relaxed it. r²SCAN at 500 eV (PAW, Γ point, dipole correction) then relaxed it for up to 12 steps, towards 0.12 eV/Å. Atoms tagged 0 stayed where the potentials put them, and those tagged 2 moved as one body. The undoped stacks' and crystalline oxides' values were calculated beforehand in the DFT code, with the same PAW files. A threshold shift is the vacuum step of a blank, which is the same stack with a layer of HfO₂, less this stack's.", "check_against_measurements": "This method missed its check: for six elements, differences between mean shifts were 0.32 V off, where 0.25 was allowed and predicting no change gives 0.44. That supports a large change's direction, and not its size. The other quantities are unchecked. No measured shift was compared for Ba. No measured shift was compared for Cs.", "limits": "There is no silicon channel, gate metal or fixed charge, and the layer was put at the interface by hand. The potentials have no explicit long-range electrostatics. PET-MAD's energies favour large dipoles more than r²SCAN's do, so it probably exaggerates differences between layers. The slab's free faces can set its gap. The melt's height is fixed by an assumed volume for each oxide, which the added thickness mostly repeats.", "note": "This is one small glass. Its step scatters from glass to glass by 0.6 to 1.2 V, depending on the layer, so only the mean of many is a prediction. A state's shares are as the DFT code divides it among the atoms, and another division would give other shares.", "zero_of_the_shifts": "The blank only adds HfO₂ to HfO₂, which should shift nothing, yet its vacuum step lies 0.26 ± 0.05 V from that of the stack with no layer, for an unknown cause. So the zero of these shifts is unsure by about that much, and those from the blank were mostly more negative than the measured ones.", "threshold_shift_of_all_cells_V": {"mean": -1.542, "standard_error": 0.089, "cells": 127, "mean_from_the_stack_with_no_layer": -1.273}, "r2SCAN": {"vacuum_step_hafnia_less_silica_eV": -0.623, "slab_gap_eV": 4.123, "highest_filled_state_shares": {"O": 0.94, "Si": 0.05, "Hf": 0.0, "Ba": 0.01, "Cs": 0.0}, "lowest_empty_state_shares": {"O": 0.5, "Si": 0.02, "Hf": 0.38, "Ba": 0.09, "Cs": 0.02}, "threshold_shift_V": -0.345, "largest_force_left_eV_per_angstrom": 0.087, "dopants": {"Ba": {"effective_coordination_number": 5.42, "oxygen_bond_angstrom": 2.677, "share_of_its_oxygens_on_Si": 0.62, "share_of_its_oxygens_on_Hf": 0.41}, "Cs": {"effective_coordination_number": 7.38, "oxygen_bond_angstrom": 3.175, "share_of_its_oxygens_on_Si": 0.88, "share_of_its_oxygens_on_Hf": 0.25}}, "Si_O_Si_bridges": 42, "oxygens_on_one_Si": 12, "O_O_bonds": 0}, "structure_from_the_learned_potentials": {"cell_angstrom": [10.5, 10.5, 30.0], "elements": "O O O Si O O Si O O Si Si Si O O Si Si O Si O Si O Si Si Si O O Si O Si O O O Si Si O O Si O O Si O O Si O O O O O O O O O O Si O Si Si O O Si O O O O O O O O Si O O O O Hf Hf O O O O O O O O Hf Hf O O Hf O O O Hf O O O O Hf Hf O O O O Hf O Hf O O O Hf O Hf Hf O O O O O Hf Hf Hf O O O Hf Hf O O Hf O Hf O O O Hf O Hf O O O O Hf O Hf O Ba Ba O Cs O O O O Ba O Ba Ba Cs O Ba", "tags": "011011110011110001000010000011011101011110111101000011001110011110001010212112212221211212111111112222111222212212111221122122111222221121122211111111111111111", "positions_angstrom": [[9.99, 1.163, 5.415], [6.856, 1.114, 10.866], [2.754, 8.733, 13.672], [6.334, 0.602, 7.205], [0.012, 8.453, 9.355], [0.665, 9.065, 16.985], [1.302, 8.559, 13.078], [0.977, 9.557, 11.738], [8.33, 4.993, 7.908], [7.31, 4.896, 9.172], [0.066, 1.639, 9.257], [3.675, 7.589, 9.387], [8.353, 9.46, 10.656], [0.74, 2.835, 10.139], [10.016, 8.405, 7.796], [2.273, 7.023, 7.025], [2.165, 5.665, 6.127], [7.089, 9.495, 16.02], [5.89, 4.426, 8.491], [10.462, 2.546, 6.204], [2.137, 4.033, 8.196], [7.879, 7.685, 5.982], [2.854, 3.919, 12.331], [8.198, 4.75, 6.291], [9.816, 9.944, 7.295], [5.176, 10.099, 6.653], [4.969, 8.501, 6.875], [7.59, 0.715, 6.186], [7.348, 2.573, 11.455], [0.971, 7.111, 12.403], [8.616, 7.689, 7.419], [5.91, 2.878, 12.252], [0.444, 5.705, 11.84], [1.136, 9.36, 10.098], [2.608, 6.528, 8.55], [9.346, 5.562, 12.033], [9.007, 10.452, 5.97], [2.976, 4.003, 10.689], [7.442, 6.141, 10.189], [7.867, 0.225, 9.918], [6.742, 5.246, 12.642], [3.49, 7.952, 6.43], [5.664, 4.174, 13.174], [6.13, 8.74, 14.944], [9.08, 1.299, 9.676], [7.13, 0.555, 15.656], [8.546, 9.016, 5.218], [1.341, 4.572, 12.665], [6.987, 0.029, 8.57], [0.841, 7.789, 7.074], [8.214, 6.169, 5.448], [1.482, 3.083, 5.844], [4.227, 6.962, 10.69], [10.245, 9.576, 15.718], [6.249, 7.796, 6.137], [5.566, 3.624, 7.092], [1.666, 4.149, 9.737], [8.705, 9.024, 15.942], [1.062, 0.382, 9.504], [2.477, 4.132, 6.612], [10.492, 2.224, 7.787], [8.545, 2.334, 12.47], [7.578, 7.582, 12.465], [2.647, 8.878, 9.715], [7.592, 3.627, 10.217], [5.664, 2.043, 7.405], [4.088, 3.887, 6.464], [4.992, 8.235, 8.464], [7.83, 6.189, 11.807], [6.736, 4.058, 6.044], [0.801, 5.426, 10.264], [9.41, 3.754, 5.861], [3.568, 0.48, 22.768], [9.014, 0.514, 20.601], [2.155, 5.736, 23.253], [10.188, 2.222, 20.996], [2.448, 7.865, 18.878], [8.776, 2.238, 24.733], [8.778, 9.234, 24.734], [2.773, 5.773, 21.019], [1.04, 0.487, 22.968], [6.291, 3.988, 22.968], [0.718, 9.238, 24.78], [9.102, 3.973, 20.538], [10.072, 0.486, 24.36], [7.626, 5.716, 21.117], [0.156, 8.933, 14.209], [2.156, 9.236, 23.253], [5.199, 7.31, 19.387], [8.777, 5.738, 24.735], [4.838, 2.229, 20.9], [3.596, 3.9, 20.643], [7.664, 2.227, 21.105], [6.322, 5.745, 17.217], [7.694, 3.934, 19.098], [7.653, 0.61, 19.132], [3.557, 7.656, 20.599], [5.173, 4.303, 16.624], [8.819, 7.481, 22.776], [3.526, 9.234, 24.726], [8.82, 0.482, 22.777], [0.718, 2.237, 24.781], [3.767, 0.45, 20.641], [4.887, 9.226, 20.927], [1.139, 9.461, 18.946], [6.292, 0.489, 22.968], [3.567, 3.984, 22.77], [1.039, 3.986, 22.965], [4.82, 7.486, 24.355], [2.516, 3.568, 19.013], [7.408, 9.238, 23.261], [2.154, 2.238, 23.253], [7.711, 9.308, 21.115], [5.966, 2.237, 24.781], [5.2, 4.448, 19.636], [10.302, 0.669, 15.465], [10.187, 9.025, 20.29], [4.819, 0.486, 24.353], [10.072, 3.986, 24.359], [1.09, 2.182, 19.517], [2.351, 2.171, 21.166], [1.041, 7.486, 22.967], [6.293, 7.488, 22.97], [6.644, 5.808, 19.203], [4.82, 3.986, 24.354], [5.966, 5.736, 24.782], [10.298, 3.546, 18.798], [6.402, 9.274, 19.474], [5.762, 3.91, 14.755], [7.406, 2.238, 23.26], [3.525, 2.235, 24.723], [3.526, 5.738, 24.725], [0.719, 5.735, 24.78], [10.072, 7.486, 24.359], [6.422, 9.112, 17.462], [9.05, 7.397, 20.716], [3.569, 7.482, 22.768], [5.187, 0.443, 19.184], [10.133, 5.783, 20.359], [8.817, 3.985, 22.777], [7.407, 5.737, 23.262], [5.966, 9.239, 24.781], [6.253, 2.258, 19.475], [2.405, 0.526, 19.047], [4.304, 7.722, 16.755], [8.618, 2.054, 16.933], [4.134, 4.77, 12.926], [4.268, 0.954, 15.081], [3.497, 5.267, 16.64], [2.829, 2.434, 12.873], [2.333, 9.292, 21.071], [5.764, 2.666, 17.553], [0.385, 1.803, 13.094], [7.842, 7.517, 19.162], [1.28, 5.562, 18.134], [4.929, 7.483, 12.92], [4.045, 1.188, 10.153], [10.335, 0.655, 18.924], [8.104, 9.855, 13.076]]}, "structure_after_r2SCAN": {"cell_angstrom": [10.5, 10.5, 30.0], "elements": "O O O Si O O Si O O Si Si Si O O Si Si O Si O Si O Si Si Si O O Si O Si O O O Si Si O O Si O O Si O O Si O O O O O O O O O O Si O Si Si O O Si O O O O O O O O Si O O O O Hf Hf O O O O O O O O Hf Hf O O Hf O O O Hf O O O O Hf Hf O O O O Hf O Hf O O O Hf O Hf Hf O O O O O Hf Hf Hf O O O Hf Hf O O Hf O Hf O O O Hf O Hf O O O O Hf O Hf O Ba Ba O Cs O O O O Ba O Ba Ba Cs O Ba", "tags": "011011110011110001000010000011011101011110111101000011001110011110001010212112212221211212111111112222111222212212111221122122111222221121122211111111111111111", "positions_angstrom": [[9.99, 1.163, 5.415], [6.856, 1.155, 10.87], [2.604, 8.699, 13.808], [6.334, 0.602, 7.205], [0.018, 8.44, 9.35], [0.433, 9.288, 16.804], [1.202, 8.572, 13.086], [1.046, 9.533, 11.707], [8.33, 4.993, 7.908], [7.31, 4.896, 9.172], [0.044, 1.68, 9.263], [3.663, 7.614, 9.372], [8.48, 9.566, 10.605], [0.71, 2.881, 10.13], [10.016, 8.405, 7.796], [2.273, 7.023, 7.025], [2.165, 5.665, 6.127], [6.869, 9.777, 15.773], [5.89, 4.426, 8.491], [10.462, 2.546, 6.204], [2.137, 4.033, 8.196], [7.879, 7.685, 5.982], [2.763, 3.945, 12.315], [8.198, 4.75, 6.291], [9.816, 9.944, 7.295], [5.176, 10.099, 6.653], [4.969, 8.501, 6.875], [7.59, 0.715, 6.186], [7.307, 2.629, 11.486], [0.878, 7.119, 12.435], [8.616, 7.689, 7.419], [5.866, 2.915, 12.277], [0.358, 5.733, 11.814], [1.137, 9.366, 10.069], [2.608, 6.528, 8.55], [9.257, 5.648, 11.997], [9.007, 10.452, 5.97], [2.928, 4.046, 10.679], [7.417, 6.19, 10.114], [7.879, 0.298, 9.895], [6.656, 5.297, 12.531], [3.49, 7.952, 6.43], [5.588, 4.256, 13.138], [5.966, 9.007, 14.669], [9.034, 1.424, 9.645], [6.969, 0.813, 15.332], [8.546, 9.016, 5.218], [1.246, 4.591, 12.631], [6.987, 0.029, 8.57], [0.841, 7.789, 7.074], [8.214, 6.169, 5.448], [1.482, 3.083, 5.844], [4.166, 7.006, 10.702], [10.013, 9.782, 15.555], [6.249, 7.796, 6.137], [5.566, 3.624, 7.092], [1.633, 4.197, 9.723], [8.467, 9.238, 15.761], [1.006, 0.41, 9.543], [2.477, 4.132, 6.612], [10.492, 2.224, 7.787], [8.506, 2.431, 12.502], [7.426, 7.66, 12.363], [2.644, 8.927, 9.625], [7.566, 3.661, 10.239], [5.664, 2.043, 7.405], [4.088, 3.887, 6.464], [4.992, 8.235, 8.464], [7.741, 6.265, 11.736], [6.736, 4.058, 6.044], [0.743, 5.466, 10.238], [9.41, 3.754, 5.861], [3.383, 0.99, 22.37], [8.831, 0.987, 20.211], [1.97, 6.247, 22.855], [10.002, 2.722, 20.593], [2.276, 8.321, 18.53], [8.591, 2.748, 24.334], [8.593, 9.744, 24.336], [2.586, 6.261, 20.632], [0.855, 0.998, 22.57], [6.106, 4.499, 22.57], [0.533, 9.748, 24.382], [8.897, 4.455, 20.13], [9.887, 0.997, 23.962], [7.413, 6.224, 20.722], [-0.017, 9.056, 14.092], [1.971, 9.747, 22.855], [5.018, 7.775, 19.118], [8.592, 6.249, 24.337], [4.649, 2.788, 20.459], [3.385, 4.411, 20.182], [7.495, 2.72, 20.71], [6.114, 6.274, 16.834], [7.445, 4.439, 18.732], [7.469, 1.062, 18.744], [3.361, 8.14, 20.234], [4.93, 4.773, 16.535], [8.634, 7.992, 22.377], [3.341, 9.745, 24.328], [8.635, 0.992, 22.379], [0.532, 2.748, 24.383], [3.564, 0.983, 20.252], [4.659, 9.742, 20.58], [0.972, 9.926, 18.699], [6.107, 1.0, 22.569], [3.382, 4.494, 22.372], [0.854, 4.497, 22.567], [4.634, 7.997, 23.957], [2.277, 4.069, 18.579], [7.223, 9.748, 22.862], [1.969, 2.748, 22.854], [7.51, 9.796, 20.74], [5.78, 2.747, 24.383], [4.871, 4.984, 18.941], [10.079, 0.855, 15.234], [9.985, 9.513, 19.997], [4.634, 0.996, 23.955], [9.887, 4.496, 23.961], [0.868, 2.672, 19.097], [2.158, 2.698, 20.744], [0.856, 7.996, 22.569], [6.108, 7.999, 22.572], [6.45, 6.325, 18.807], [4.634, 4.497, 23.956], [5.781, 6.247, 24.384], [10.048, 4.012, 18.375], [6.166, 9.729, 19.156], [5.687, 4.164, 14.729], [7.221, 2.748, 22.862], [3.34, 2.745, 24.325], [3.341, 6.248, 24.326], [0.534, 6.246, 24.381], [9.887, 7.996, 23.961], [6.071, 9.53, 17.155], [8.839, 7.881, 20.328], [3.384, 7.993, 22.37], [4.989, 0.915, 18.831], [9.916, 6.276, 19.929], [8.632, 4.496, 22.379], [7.222, 6.248, 22.864], [5.781, 9.749, 24.383], [6.106, 2.677, 19.086], [2.225, 1.021, 18.645], [3.921, 8.191, 16.362], [8.32, 2.529, 16.379], [4.043, 4.797, 12.878], [4.11, 1.314, 15.267], [3.271, 5.726, 16.231], [2.746, 2.458, 12.847], [2.117, 9.812, 20.663], [5.627, 3.01, 17.19], [0.351, 1.663, 12.875], [7.633, 8.027, 18.772], [0.994, 6.074, 17.667], [4.836, 7.471, 12.946], [4.028, 1.237, 10.145], [10.161, 1.09, 18.569], [7.94, 9.956, 12.978]]}, "run_times": ["melt and quench of 2 cells with the learned potential PET-MAD, 64 runs (159 atoms): 1,975 to 6,452 s each on 4 vCPUs (AMD EPYC, Intel Xeon).", "r²SCAN relaxation, 127 runs (159 atoms): 155 to 1,009 s each on 16 vCPUs (AMD EPYC, Intel Xeon).", "HSE06 single point, 4 runs (159 atoms): 439 to 896 s each on 16 vCPUs (AMD EPYC, Intel Xeon).", "r²SCAN relaxation (159 atoms): 468 s on 16 vCPUs (AMD EPYC)."]}